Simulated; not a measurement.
{"formula": "MnHfSe3", "space_group": "Ama2", "property": "magnetocrystalline anisotropy and orbital moments", "method": {"name": "r²SCAN with spin–orbit coupling, in the projected form, by second variation, without the spins' canting", "program": "dft", "known_error": "On insulators with first-row d³ or high-spin d⁵ ions in our tests, it missed the measured anisotropy by up to 0.35 meV per magnetic atom. On eight of those in the DFT code, second variation missed by up to 0.13 meV, which was half of that crystal's measured value, and gave the wrong sign for one with a tiny anisotropy. r²SCAN has no unique form for spins that can tilt. On 60 random magnets with small cells, in the DFT code but with older PAW data and coarser k-meshes, the spin–orbit part in its multicollinear form, which we trust less, differed from the projected form's by a median of 21%, and had the other sign for 6."}, "notes": ["These values belong to the calculated collinear order, which may well not be the real one, and another order would have others.", "The anisotropy is for 0 K, and includes the dipolar energy. We haven't tested the orbital moments against measurements.", "The remaining notes are on the crystal's structure and ground state.", "Without a U, the gap in r²SCAN+rVV10 of a compound with moments on an open d shell can be several times too narrow.", "r²SCAN+rVV10 can choose the wrong magnetic order, or give one to a crystal that really has none."], "caution": "Some of these results are doubtful; see the notes after them.", "structure": {"cell": {"a": 3.803, "b": 19.097, "c": 6.582}, "sites": [["Mn", "4b", 0.25, 0.1529, 0], ["Hf", "4b", 0.25, 0.3433, 0.0416], ["Se", "4b", 0.25, 0.0911, 0.3515], ["Se", "4b", 0.25, 0.2494, 0.6852], ["Se", "4b", 0.25, 0.4188, 0.3517]], "relaxed_in": "r²SCAN+rVV10", "starting_structure": "a calculated one from the Alexandria database"}, "values": {"anisotropy_constant_MJ_per_m3": 0.019, "anisotropy_energy_meV_per_magnetic_atom": 0.015, "easy_axis": "c", "hard_axis": "[1 −0.01 0]", "direction_is_clear_of_the_known_error": false, "orbital_moments_μB": {"spins along c": {"Mn": 0.015}, "spins along [130]": {"Mn": 0.017}}}, "ground_state": {"method": "r²SCAN+rVV10", "program": "dft", "energy_above_hull_meV_per_atom": 92, "magnetic_order": "antiferromagnetic"}, "notes_on_the_results": {"notes": ["In the calculated order, spins are opposed in all of the Mn–Mn pairs at 3.80 Å and in half at 5.31 Å. The real crystal's pattern can be another.", "Spin–orbit coupling is added to the collinear state by second variation. In r²SCAN the spin moments within atomic spheres are Mn ±4.24 μB. Without spin–orbit coupling, and on a rough k-mesh, the gap is about 0.9 eV.", "The easiest direction comes out as c. Spins along [130] cost 0.0145 meV per magnetic atom more, and along [1 −0.01 0], the hardest, 0.1230. The barrier between the first two is K = 0.0195 MJ/m³, to within about 0.0001 from the k-points and their smearing. K is less than semilocal functionals usually miss by in an insulator, so which direction is easier isn't settled. The order has less symmetry than the crystal, and these directions are for one of its domains.", "In meV per magnetic atom, the energy along [130] less that along c is made of +0.0115 from spin–orbit coupling in second variation and +0.0030 from the dipolar fields between the atoms (without a sample's shape). Half the change in each element's spin–orbit energy is Mn +0.0524, Hf +0.0408, Se −0.0796. That splits what two elements cause together equally between them, and would add up to the first part if second order were exact.", "Orbital moments are means over a site's atoms, projected on orthogonalised (Löwdin) atomic orbitals, in second variation, and positive where parallel to the atom's spin.", "The elements' parts nearly cancel, so second variation may be far off a self-consistent result.", "The dipolar part is summed over the spin density of the run without spin–orbit coupling. It leaves out each atom's field on itself, taking an atom to be all the points that lie nearest to it. With touching spheres as the atoms, it would be +0.0021 meV per magnetic atom, in place of +0.0030.", "In its projected form, r²SCAN sees the spin density only along the direction that is being tested, so a tilt of the spins away from that direction has no exchange field. Symmetry lets the spins cant when they lie along some of these directions. The projected form leaves out the energy of that canting, which can exceed the whole anisotropy, and reverse its sign. Second variation in the multicollinear form, which includes canting but can also give an ion a false anisotropy, above all one of spin ½, would make the whole energy along [130] less that along c +0.0255 meV per magnetic atom, in place of +0.0145.", "The finest k-mesh has 288 points, with a smearing of 0.05 eV. The directions are compared by their free energies at that smearing. The PAW data and the cutoff, of 528 eV, are the defaults of the DFT code.", "The remaining notes are on the crystal's structure and ground state.", "The crystal's relaxation moved far from the starting structure.", "A non-collinear magnetic order, of which none was calculated, is likely to be lower.", "In its magnetic order, a distortion strains the crystal by up to 0.3% and shifts atoms by up to 0.03 Å, which is averaged out in the structure that is given."]}, "run_times": {"this_property": ["r²SCAN single point (20 atoms, 36 k-points, spin-polarised): 54 s on 8 vCPUs (Intel Xeon).", "NumPy and SciPy, dipolar sum over the spin density: 16 s on 8 vCPUs (Intel Xeon).", "r²SCAN single point with force-theorem magnetic anisotropy, continued from the converged state, 3 runs (20 atoms, 36 k-points, spin-polarised): from 3.7 min to 19 min (288-point k-mesh for the non-self-consistent bands) on 8 vCPUs (Intel Xeon), summing to 39 min.", "Together these used 5.3 vCPU-hours."]}}